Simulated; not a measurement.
{"formula": "BaTe3S6", "space_group": "Cmc2_1", "property": "effective masses", "method": {"name": "r²SCAN+rVV10 without spin–orbit coupling or phonons, as the bare bands' conductivity masses, averaged over each edge's carriers at 300 K", "program": "The DFT code and BoltzTraP2 26.3.1", "known_error": "In our tests against HSE06 with spin–orbit coupling, r²SCAN's mean masses were 8% off for the electrons of 12 semiconductors and 13% off for the holes of nine, which were mostly too light."}, "notes": ["A carrier's mass is the harmonic mean over directions.", "The distance to the next band is the least at one k-point, among the states within 0.1 eV of the edge.", "Spin–orbit coupling on its heavy atoms can change the masses markedly.", "Coordinates of k are in the reciprocal axes of the conventional cell.", "The remaining notes are on the crystal's structure and ground state.", "Without spin–orbit coupling, a narrow gap in r²SCAN+rVV10 of a compound of Sb, Te, Hg or Tl can be too wide as well as too narrow.", "With spin–orbit coupling a gap in r²SCAN+rVV10 is usually too narrow, so it needn't be nearer the real one than the gap without."], "values": {"electron_mass_mₑ": 0.58, "electron_masses_by_direction_mₑ": {"along a": 0.38, "along c": 0.5, "along b": 1.8}, "electron_density_of_states_mass_mₑ": 1.1, "effective_density_of_conduction_states_at_300_K_per_cm3": 2.8e+19, "conduction_bottom_at": "near k = (0.41, 0, 0)", "distance_to_the_next_conduction_band_eV": 0.13, "hole_mass_mₑ": 0.55, "hole_masses_by_direction_mₑ": {"along a": 0.28, "along c": 0.62, "along b": 4.1}, "hole_density_of_states_mass_mₑ": 1.1, "effective_density_of_valence_states_at_300_K_per_cm3": 2.8e+19, "valence_top_at": "near k = (0, 0.44, 0)", "distance_to_the_next_valence_band_eV": 0.03}, "structure": {"cell": {"a": 10.382, "b": 14.896, "c": 7.028}, "sites": [["Ba", "4a", 0, 0.2302, 0], ["Te", "4a", 0, 0.0494, 0.3922], ["Te", "8b", 0.1697, 0.4245, 0.6706], ["S", "4a", 0, 0.3191, 0.5324], ["S", "4a", 0, 0.4393, 0.9511], ["S", "8b", 0.1717, 0.0639, 0.85], ["S", "8b", 0.2163, 0.1906, 0.3269]], "relaxed_in": "r²SCAN+rVV10", "starting_structure": "a calculated one from the Alexandria database"}, "ground_state": {"method": "r²SCAN+rVV10", "program": "dft", "energy_above_hull_meV_per_atom": 67, "magnetic_order": "none"}, "run_times": {"this_property": ["r²SCAN+rVV10 single point with band energies, 7 runs (20 atoms, 54 k-points): from 11 s (bands at 2 k-points) to 77 s (bands at 320 k-points) on 16 vCPUs (AMD EPYC), summing to 5.4 min.", "BoltzTraP2, band interpolation and Boltzmann transport (20 atoms, 5 bands, 629 irreducible k-points): 10 s on 4 vCPUs (Intel Xeon).", "Together these used 88 vCPU-minutes."]}}